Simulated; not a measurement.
{"title": "A matched pair for the selective deposition of HfO₂: Hf(OtBu)₄, with no inhibitor, on O-covered Ru and on HfO₂", "precursor": "Hf(OtBu)₄ [tetrakis(tert-butoxo)hafnium]", "series": ["Selective deposition: Hf(OtBu)₄ [tetrakis(tert-butoxo)hafnium], with no inhibitor, on two surfaces. The first is each member in turn, and the second is amorphous HfO₂ with 6.7 OH per nm²"], "method": "Plane-wave PAW DFT, on periodic slabs. Learned potentials quenched any glass and proposed the poses and paths, and r²SCAN+rVV10 refined the lowest, so it gives the structures, bond lengths and charges. The other functionals' energies are single points on those structures, with hybrids only where the slab has a gap. A lower pose or path may exist, and only a few sorts of first reaction were searched.", "known_errors": "Such calculations failed our test of whether they predict a measured selectivity. A kinetic rule, which we fixed beforehand, turned their energies into a call of growth on one surface, on the other, or with no selectivity. It was right for 22 of 50 published cases (44%), where always saying “no selectivity” is right for 25. Of the 25 selective cases it got 6 and had 3 backwards, and it called 9 of the other 25 selective. Where all the functionals agreed it was right for 19 of 38. On 24 further cases it got 11, as does that same guess. This tests the slabs, the energies and that rule together, and says nothing of any one energy's accuracy. The simpler comparisons of rates that are given here weren't tested themselves, and neither they nor the methods' agreement should be read as a forecast of whether or where a film grows. Each surface is one small, ideal patch, which is taken to stay as it is. A rate is that of the most reactive site that was found, however scarce, so a face with few such sites can seem as reactive as one with many. Steps, grain boundaries, dirt, later reactions, the precursor's decomposition in the gas and the growth of nuclei are left out, so a ratio of first steps' rates isn't a film's selectivity. This method's transition states missed our check against measurements: r²SCAN+rVV10 put 18 of 19, mostly of small molecules on silicon and metals, lower against the gas than experiments do, and was off by 0.38 eV on average (76% of their mean size, or 3.7 decades in a rate at 250 °C), and rev-vdW-DF2 by 0.30 eV (59%). A second check judged r²SCAN+rVV10's mean errors by pass marks that we fixed beforehand. Its measurements are mostly of small molecules, and its desorptions mostly of weakly bound ones, near 200 K. The 55 free-energy barriers to desorption from metals were 22% off, mostly too high, which passes, but is no better than guessing one value for all (rev-vdW-DF2 was 30% off, mostly too low, and misses). Without Au and Ag r²SCAN+rVV10's error is 32%, which would miss. The 31 on bare oxides and graphite were 18% off, which passes (rev-vdW-DF2 was 29% off, and misses). The 20 prefactors of desorption were 1.5 decades off, mostly too high, which only just passes, but is no better than guessing one value for all. The 16 free-energy barriers to a first reaction on metals were 26% off, mostly too low, which misses (rev-vdW-DF2 was 26% off, mostly too low, and misses). The 14 free-energy barriers to a layer's decomposition on metals were 51% off, mostly too high, which misses, and is no better than guessing one value for all (rev-vdW-DF2 was 50% off, and misses). The worst was four times too high, in a perfect layer that left its fragments no free site, and 3 more layers gave no value. The 10 chances that a precursor reacts at a collision were 4.2 decades off, too high in 8, which misses, and is no better than guessing one value for all (rev-vdW-DF2 was 4.0 decades off, too high in 8, and misses). About half of those references are our estimates from the dose that saturates a face, whereas the calculation is for its best site. The 12 chances that H₂ or CH₄ reacts at a collision with a metal were 1.6 decades off, too high in 12, which passes (rev-vdW-DF2 was 1.0 decades off, too high in 10, and passes). The 43 full layers' densities were 27% off, which misses. On metals the outcome was right for 42 of 43 molecules that react on heating, and 18 of 27 that leave whole, which misses. Another 5 of its slowest cases hadn't ended. No rate was checked for a precursor of Mo, Ru or Hf, on a native oxide, or for any precursor on a layer.", "definitions": "Energies are electronic ones, in eV, with no zero-point term. A binding energy, a top and a reaction energy count from the surface and the molecule apart, and are negative where they lie lower. A reaction's top is its highest saddle, or what stands in for one, and its products may lie higher still. Its barrier is that top above the whole molecule's bound state, as it's given. No barrier was searched between that state and the gas or a path's start, so the desorption barrier is taken as the binding's size. A reaction's values are those of the site where its path was followed, and its product may lie lower at another. A table of the fastest reaction's rates takes each method's own fastest at each temperature. A star marks what is bound to the surface, and ·H a molecule or ligand that has taken up a hydrogen.", "rates": {"about": "Rates are by transition-state theory, from each named method's energies on r²SCAN+rVV10's structures, with a value for each temperature. The spread is the range of the methods' logarithms. rev-vdW-DF2 and optB88-vdW are close kin, so their agreement shows little. Gases are ideal, with their translation, rigid rotation, symmetry number and spin. Calculated vibrations are r²SCAN+rVV10's harmonic ones, of the whole molecule and of the surface's light atoms that it engages. A small imaginary one counts as real, and any under 50 cm⁻¹ is raised to that. Estimated vibrations come from a rule of ours, which turns a gas's rigid motions into soft vibrations and is fitted to calculated ones, so their prefactors are only typical ones. On 919 calculated states, most of them outside that fit, it misses the free energy's thermal part by 12% on average (about 13-fold in a rate at 280 °C), and by far more with bulky ligands, so it's shifted to match a like calculated state where there is one. Every site is taken to cover 0.2 nm², to match the calculated one, to ignore its neighbours and to trap each molecule that strikes it while it's empty. Desorption follows from that by detailed balance. “At once” marks a constant over kT/h, about 10¹³ s⁻¹, where this theory fails and no spread is given. A reaction's rate is how fast an unreacted site is converted for good, if that were its only reaction. A product can fall back until its by-product leaves, or until a further step uses it up, which is assumed to take a second. Only the time that a site spends unreacted is counted, so a rate can exceed that step's. An H atom that splits off an arriving molecule on a metal is assumed not to return. The rate includes the wait for a molecule, so it can't exceed the collisions, and methods that all reach that limit may still differ on the barrier. Tunnelling, other conformers and a weakly bound molecule's free gliding are left out, so the spread isn't the whole error. These are single steps on an ideal face, and not rates of growth.", "celsius": [150, 250, 350], "pressures_Pa": {"precursor": 10}}, "surfaces": {"O-covered Ru": {"is": "Ru(0001), with a quarter layer of O in hcp hollows (2×2)", "work_function_eV": {"r²SCAN+rVV10": 5.29}}, "HfO₂": {"is": "amorphous HfO₂ with 6.7 OH per nm²", "note": "This is one patch of 1.2 nm² of one glass, whose sites differ from each other and from other patches'.", "slab's_band_edges_from_the_vacuum_eV": {"r²SCAN+rVV10": {"highest_filled": -5.68, "lowest_empty": -1.39}, "HSE06-D3(BJ)": {"highest_filled": -6.37, "lowest_empty": -1.07}}}}, "precursor_on_the_clean_surfaces": {"O-covered Ru": {"cell": "1.76 nm², 119 atoms before the gas, 3×3 k-points and 540 eV", "doubts": ["Some of these results are doubtful; see the notes after them."], "whole_molecule": {"held_by": "1 bond between its Hf and the face's O, 1 bond between its Hf and the face's Ru, 1 bond between its O and the face's Ru and 1 bond between its C and the face's Ru", "shortest_distances_Å": {"its Hf to the face's O": 2.17, "its Hf to the face's Ru": 2.86, "its O to the face's Ru": 2.22}, "its_most_stretched_bond": "Hf–O, by 19%", "bader_charge_of_the_bound_molecule_e": 0.17, "binding_energy_eV": {"r²SCAN+rVV10": -2.3, "rev-vdW-DF2": -1.5, "optB88-vdW": -1.85, "spread": "0.80 eV (35%)"}, "vibrations": "calculated", "desorption": {"log10_prefactor_per_second_at_250_C": 23.9, "log10_rate_constant_per_second": {"r²SCAN+rVV10": [-3.1, 2.1, 5.6], "rev-vdW-DF2": [6.4, 9.8, 12.0], "optB88-vdW": [2.3, 6.5, 9.2], "spread": [9.5, 7.7, 6.4]}}}, "fastest_reaction_by_r²SCAN+rVV10_at_250_C": {"equation": "Hf(OtBu)₄ → Hf(OtBu)₃* + OtBu*", "doubts": ["Some of these results are doubtful; see the notes after them."], "sort": "scission of its Hf–OtBu bond", "lengths_at_its_top_Å": {"Hf–O, parting": 4.03}, "bader_charge_of_the_gas's_atoms_at_its_end_e": 0.22, "barrier_eV": {"r²SCAN+rVV10": 0.35, "rev-vdW-DF2": 0.33, "optB88-vdW": 0.35, "spread": "0.02 eV (6%)"}, "top_eV": {"r²SCAN+rVV10": -1.94, "rev-vdW-DF2": -1.17, "optB88-vdW": -1.49, "spread": "0.77 eV (40%)"}, "reaction_energy_eV": {"r²SCAN+rVV10": -3.07, "rev-vdW-DF2": -2.31, "optB88-vdW": -2.69, "spread": "0.76 eV (25%)"}, "vibrations": "calculated", "log10_prefactor_per_second_at_250_C": 13.7, "notes_on_the_results": {"doubts": ["One of its bonds parts where no saddle was located, so its saddle is that of another stage.", "Its saddle is very loose, or another motion's.", "Its reaction energy is that of a lower form of the product, to which no way was calculated."]}}, "log10_rate_of_the_fastest_reaction_per_site_per_second": {"r²SCAN+rVV10": [4.1, 4.0, 4.0], "rev-vdW-DF2": [4.1, 3.7, 1.5], "optB88-vdW": [4.1, 4.0, 3.4], "spread": [0.0, 0.3, 2.5]}, "other_reactions": [{"equation": "Hf(OtBu)₄ → C₁₆H₃₅HfO₄* + H*, by C–H scission, on the face's metal atoms", "doubts": ["Some of these results are doubtful; see the notes after them."], "r²SCAN+rVV10": {"top_eV": -1.73, "reaction_energy_eV": -2.22}, "notes_on_the_results": {"doubts": ["Its reaction energy is that of a lower form of the product, to which no way was calculated."]}}], "notes_on_the_results": {"doubts": ["The face has rearranged under the bound molecule, in that 1 of its Ru–O bonds parted. The binding includes that, and no barrier to it was searched for."]}}, "HfO₂": {"cell": "2.39 nm², 210 atoms before the gas, 1×1 k-points and 540 eV", "whole_molecule": {"held_by": "2 bonds between its Hf and the face's O, 1 bond between its O and the face's Hf and 3 hydrogen bonds between its O and the face's H", "shortest_distances_Å": {"its Hf to the face's O": 2.16, "its O to the face's Hf": 2.27, "its O to the face's H": 1.61}, "its_most_stretched_bond": "Hf–O, by 17%", "bader_charge_of_the_bound_molecule_e": 0.02, "binding_energy_eV": {"r²SCAN+rVV10": -2.5, "rev-vdW-DF2": -1.85, "optB88-vdW": -2.44, "HSE06-D3(BJ)": -2.52, "ωB97M-V": -2.71, "spread": "0.86 eV (34%)"}, "vibrations": "calculated", "desorption": {"log10_prefactor_per_second_at_250_C": 25.4, "log10_rate_constant_per_second": {"r²SCAN+rVV10": [-3.1, 2.4, 6.1], "rev-vdW-DF2": [4.8, 8.7, 11.4], "optB88-vdW": [-2.4, 3.0, 6.5], "HSE06-D3(BJ)": [-3.2, 2.3, 6.0], "ωB97M-V": [-5.5, 0.4, 4.4], "spread": [10.3, 8.3, 7.0]}}}, "fastest_reaction_by_r²SCAN+rVV10_at_250_C": {"equation": "O–H* + Hf(OtBu)₄ → O–Hf(OtBu)₃* + tBuOH", "sort": "exchange of its OtBu with the face's O–H", "lengths_at_its_top_Å": {"O–H, parting": 1.21, "H–O, forming": 1.22, "Hf–O, forming": 2.18}, "barrier_eV": {"r²SCAN+rVV10": 0.43, "rev-vdW-DF2": 0.34, "optB88-vdW": 0.39, "HSE06-D3(BJ)": 0.38, "ωB97M-V": 0.58, "spread": "0.24 eV (56%)"}, "top_eV": {"r²SCAN+rVV10": -2.08, "rev-vdW-DF2": -1.5, "optB88-vdW": -2.05, "HSE06-D3(BJ)": -2.13, "ωB97M-V": -2.12, "spread": "0.63 eV (30%)"}, "reaction_energy_with_the_by_product_in_the_gas_eV": {"r²SCAN+rVV10": -1.41, "rev-vdW-DF2": -1.07, "optB88-vdW": -1.36, "HSE06-D3(BJ)": -1.52, "ωB97M-V": -1.38, "spread": "0.45 eV (32%)"}, "desorption_barrier_of_the_by_product_eV": {"r²SCAN+rVV10": 0.82, "rev-vdW-DF2": 0.6, "optB88-vdW": 0.87, "HSE06-D3(BJ)": 0.81, "ωB97M-V": 0.93, "spread": "0.33 eV (40%)"}, "vibrations": "calculated", "log10_prefactor_per_second_at_250_C": 13.3, "notes_on_the_results": {"doubts": ["A neighbouring proton served, and at the path's end its group hasn't got the reacting group's own in return."]}}, "log10_rate_of_the_fastest_reaction_per_site_per_second": {"r²SCAN+rVV10": [4.1, 4.0, 4.0], "rev-vdW-DF2": [4.1, 4.0, 3.7], "optB88-vdW": [4.1, 4.0, 4.0], "HSE06-D3(BJ)": [4.1, 4.0, 4.0], "ωB97M-V": [4.1, 4.0, 4.0], "spread": [0.0, 0.0, 0.3]}, "other_reactions": [{"equation": "Hf(OtBu)₄ → Hf(OtBu)₃* + OtBu*", "doubts": ["Its top is the highest structure on the lowest way through all that DFT's search calculated, and may be no true saddle.", "Some of these results are doubtful; see the notes after them."], "r²SCAN+rVV10": {"top_eV": -1.57, "reaction_energy_eV": -1.97}, "notes_on_the_results": {"doubts": ["At 250 °C its product mostly falls back.", "Its reaction energy is that of a lower form of the product, to which no way was calculated."]}}]}}, "comparison": {"about": "These are calculated steps on ideal slabs, and no forecast of whether or where a film grows, even where the methods agree. A rule that we built on such steps called 22 of 50 published cases of selective deposition rightly (44%), where always saying “no selectivity” gets 25. What follows comes from the same states as the rates above. The precursor's uptake is how often an empty site gains it for at least a second. Where the bound molecule stays that long, every collision is assumed to count, less any that a calculated saddle before that state turns back. Otherwise it's the collisions times the chance of its likeliest reaction that leaves its central atom there. It has a range where a product can fall back or carry that atom off, or where the whole molecule, if it ignored its neighbours, would fill most sites but leaves within a second, as the further step that uses that state up takes a second or no time. Where r²SCAN+rVV10 has a by-product leave within that second, its calculated exit is the further step, and gives no range.", "log10_of_the_precursor's_uptake_on_O-covered Ru_over_that_on_HfO₂": {"r²SCAN+rVV10": [0.0, 0.0, 0.0], "rev-vdW-DF2": [0.0, -0.4, "-2.2 to -0.6"], "optB88-vdW": [0.0, 0.0, -0.6], "spread": [0.0, 0.4, 2.2]}, "at_250_C": "By r²SCAN+rVV10, on O-covered Ru the precursor is taken up by reacting (Hf(OtBu)₄ → Hf(OtBu)₃* + OtBu*), at about 10^4 s⁻¹. On O-covered Ru part of that reaction's way has no calculated top, so the rate may be too high. On HfO₂ the precursor is taken up by reacting (O–H* + Hf(OtBu)₄ → O–Hf(OtBu)₃* + tBuOH), at about 10^4 s⁻¹. Its calculated uptake is within tenfold on the two by all 3 methods. It's over 1 s⁻¹ on both by all 3 methods."}, "run_times": {"about": "Measured hours of all the calculations that this pair draws on, most of which other records share. A card is a GPU.", "programs": ["dft", "dft", "PET-MAD-S 1.6.0", "dft-python", "simple-dftd3 1.7"], "r²SCAN+rVV10": {"core_hours": 4125.92}, "rev-vdW-DF2": {"core_hours": 288.82}, "optB88-vdW": {"core_hours": 243.24}, "HSE06-D3(BJ)": {"core_hours": 0.1, "card_hours": 0.17}, "ωB97M-V": {"core_hours": 0.22, "card_hours": 0.57}, "searches, and other runs": {"core_hours": 517.64, "card_hours": 0.14}}}